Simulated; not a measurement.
{"series": "Capture at the levels of C_O in wurtzite ZnO", "what_changes": "the charge", "about": "These values are gathered from the members' own records, and the series may have further members that aren't given here. A pair of members is compared in the methods that have both. The methods disagree on it if two put it in opposite orders, each by more than any stated margin, and it's otherwise too close to tell if one is within that margin. Signs are counted likewise. A percentage is null where the mean size is within the margin. Agreement between methods doesn't show that they're right.", "quantities": [{"quantity": "the level above the valence band, in eV", "methods_and_checks": ["DFT, in supercells of 120 to 224 sites, with the screened hybrid HSE06, r²SCAN with 1/ε∞ of exact exchange (DD-r²SCAN), the middle-range hybrid HISS and plain r²SCAN. Each has its own band edges and its own curves, along the line between the two charges' minima. A small v is a vacancy. HSE06's levels passed their lab check, missing 55 measured ones, mostly in Si, Ge and GaN, by 0.13 eV on average (10% of the gap), while HISS's and r²SCAN's failed it. HSE06's differences within a host missed by 0.14 eV, nearly their own mean size, its only three in oxides were about 0.4 eV too shallow, and no gate oxide or silicon nitride was checked."], "members": [{"member": "(+4/+3)", "note": "+3 is never the stable charge. Its own record has further notes. The search for starts, in HSE06 or r²SCAN, met a state well under its own lowest C_O(+4), at this charge or another, in which the host had rearranged further or another defect had formed. That state wasn't taken as a start.", "HSE06": 1.33, "DD-r²SCAN": 1.81, "HISS": 1.95}, {"member": "(+3/+2)", "note": "+3 is never the stable charge. Its own record has further notes.", "HSE06": 0.96, "DD-r²SCAN": 1.47, "HISS": 1.53, "r²SCAN": 0.08}, {"member": "(+1/0)", "note": "+1 is never the stable charge.", "HSE06": 1.3, "DD-r²SCAN": 1.82, "HISS": 1.89, "r²SCAN": 0.5}, {"member": "(0/-1)", "note": "It's outside the gap in r²SCAN.", "HSE06": 2.2, "DD-r²SCAN": 2.7, "HISS": 2.82, "r²SCAN": 1.3}]}, {"quantity": "the mean of the two charges' relaxation energies, in eV", "methods_and_checks": ["DFT, in supercells of 120 to 224 sites, with the screened hybrid HSE06, r²SCAN with 1/ε∞ of exact exchange (DD-r²SCAN), the middle-range hybrid HISS and plain r²SCAN. Each has its own band edges and its own curves, along the line between the two charges' minima. A small v is a vacancy. These missed their lab check: 20 in HSE06, mostly in GaN, were too large by 0.17 eV on average (53% of their mean), as an offset and not a factor, though changes within a host were good to 28%."], "members": [{"member": "(+4/+3)", "note": "+3 is never the stable charge. Its own record has further notes. HSE06's, DD-r²SCAN's, HISS's and r²SCAN's rest on an extended curve.", "HSE06": 1.15, "DD-r²SCAN": 1.17}, {"member": "(+3/+2)", "note": "+3 is never the stable charge. Its own record has further notes.", "HSE06": 0.99, "DD-r²SCAN": 1.06, "HISS": 1.15, "r²SCAN": 0.8}, {"member": "(+1/0)", "note": "+1 is never the stable charge.", "HSE06": 0.79, "DD-r²SCAN": 0.89, "HISS": 0.96, "r²SCAN": 0.58}, {"member": "(0/-1)", "HSE06": 0.72, "DD-r²SCAN": 0.77, "HISS": 0.85, "r²SCAN": 0.56}]}, {"quantity": "the classical barrier to capturing an electron, in eV, where the level is in the gap and the curves give one under 2.5", "methods_and_checks": ["DFT, in supercells of 120 to 224 sites, with the screened hybrid HSE06, r²SCAN with 1/ε∞ of exact exchange (DD-r²SCAN), the middle-range hybrid HISS and plain r²SCAN. Each has its own band edges and its own curves, along the line between the two charges' minima. A small v is a vacancy. These missed their lab check: half of 16 in HSE06 were 0.12 to 2.3 eV where the measured activation energy is under 0.09, so a high one doesn't show that the real capture is slow."], "members": [{"member": "(+4/+3)", "note": "+3 is never the stable charge. Its own record has further notes. HSE06's, DD-r²SCAN's, HISS's and r²SCAN's rest on an extended curve.", "HSE06": 0.0, "DD-r²SCAN": 0.07, "HISS": 0.04, "r²SCAN": 0.0}, {"member": "(+3/+2)", "note": "+3 is never the stable charge. Its own record has further notes. HSE06's, DD-r²SCAN's and r²SCAN's rest on an extended curve.", "r²SCAN": 0.04}, {"member": "(+1/0)", "note": "+1 is never the stable charge. HSE06's, DD-r²SCAN's, HISS's and r²SCAN's rest on an extended curve.", "HSE06": 0.05, "DD-r²SCAN": 0.09, "HISS": 0.07, "r²SCAN": 0.01}, {"member": "(0/-1)", "HSE06": 0.05, "DD-r²SCAN": 0.0, "HISS": 0.01}]}, {"quantity": "the classical barrier to capturing a hole, in eV, where the level is in the gap and the curves give one under 2.5", "methods_and_checks": ["DFT, in supercells of 120 to 224 sites, with the screened hybrid HSE06, r²SCAN with 1/ε∞ of exact exchange (DD-r²SCAN), the middle-range hybrid HISS and plain r²SCAN. Each has its own band edges and its own curves, along the line between the two charges' minima. A small v is a vacancy. These missed their lab check: half of 16 in HSE06 were 0.12 to 2.3 eV where the measured activation energy is under 0.09, so a high one doesn't show that the real capture is slow."], "members": [{"member": "(+4/+3)", "note": "+3 is never the stable charge. Its own record has further notes.", "HSE06": 0.01, "DD-r²SCAN": 0.08, "HISS": 0.08}, {"member": "(+3/+2)", "note": "+3 is never the stable charge. Its own record has further notes.", "HSE06": 0.0, "DD-r²SCAN": 0.06, "HISS": 0.05}, {"member": "(+1/0)", "note": "+1 is never the stable charge.", "r²SCAN": 0.0}, {"member": "(0/-1)", "note": "HSE06's, DD-r²SCAN's and HISS's rest on an extended curve."}]}]}